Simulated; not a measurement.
{"formula": "AgCuZnSnSe4", "space_group": "I-4", "property": "effective masses", "method": {"name": "r²SCAN+rVV10 without spin–orbit coupling or phonons, as the bare bands' conductivity masses, averaged over each edge's carriers at 300 K", "program": "The DFT code and BoltzTraP2 26.3.1"}, "notes": ["A carrier's mass is the harmonic mean over directions.", "The distance to the next band is the least at one k-point, among the states within 0.1 eV of the edge.", "A density-of-states mass gives the effective density of states at 300 K, and can lie under the conductivity mass where a band isn't parabolic.", "Spin–orbit coupling on its heavy atoms can change the masses markedly.", "The remaining notes are on the crystal's structure and ground state.", "The ground state's two gaps alone don't show whether spin–orbit coupling has inverted the bands.", "r²SCAN+rVV10 puts Cu's and Ag's filled d levels too high, so such a compound's gap is typically 0.6 to 1.1 eV too narrow, and can close."], "caution": "Some of these results are doubtful; see the notes after them.", "values": {"electron_mass_mₑ": 0.05, "electron_masses_by_direction_mₑ": {"in the ab plane": 0.054, "along c": 0.044}, "electron_density_of_states_mass_mₑ": 0.04, "effective_density_of_conduction_states_at_300_K_per_cm3": 2e+17, "conduction_bottom_at": "Γ", "distance_to_the_next_conduction_band_eV": 1.82, "hole_mass_mₑ": 0.63, "hole_masses_by_direction_mₑ": {"in the ab plane": 0.69, "along c": 0.54}, "hole_density_of_states_mass_mₑ": 0.88, "effective_density_of_valence_states_at_300_K_per_cm3": 2.1e+19, "valence_top_at": "Γ", "distance_to_the_next_valence_band_eV": 0.0}, "structure": {"cell": {"a": 5.806, "c": 11.521}, "sites": [["Ag", "2a", 0, 0, 0], ["Cu", "2c", 0, 0.5, 0.25], ["Zn", "2b", 0, 0, 0.5], ["Sn", "2d", 0, 0.5, 0.75], ["Se", "8g", 0.2257, 0.2497, 0.3726]], "relaxed_in": "r²SCAN+rVV10", "starting_structure": "a calculated one from the Open Quantum Materials Database"}, "ground_state": {"method": "r²SCAN+rVV10", "program": "dft", "energy_above_hull_meV_per_atom": 21, "magnetic_order": "none"}, "notes_on_the_results": {"notes": ["The gap of these bands, 0.11 eV, is well under HSE06's with spin–orbit coupling, 0.71, so a light band's mass is probably too light."], "on_the_method": {"known_error": "These bands' gap is far from HSE06's, which our tests don't cover, and a light band's mass can then be off by a factor of two or more."}}, "run_times": {"this_property": ["r²SCAN+rVV10 single point with band energies (8 atoms, 128 k-points, bands at 39 k-points): 31 s on 4 vCPUs (AMD EPYC).", "r²SCAN+rVV10 single point with band energies, 5 runs (8 atoms, 128 k-points): from 15 s (bands at 183 k-points) to 43 s (bands at 320 k-points) on 16 vCPUs, summing to 2.2 min.", "BoltzTraP2, band interpolation and Boltzmann transport (8 atoms, 4 bands, 712 irreducible k-points): 19 s on 4 vCPUs (AMD EPYC).", "Together these used 39 vCPU-minutes."]}}